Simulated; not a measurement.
{"formula": "Li2Ag2HgF6", "space_group": "C2/m", "property": "relaxed structure and formation energy", "method": {"name": "r²SCAN", "program": "dft", "known_error": "On oxides and halides in our tests, it missed measured formation enthalpies by 0.07 eV per atom and volumes by 1% on average. Its competing phases and elements may have used any of our builds. Put on one zero, their energies agreed within 0.13 meV per atom in nine of ten, but about one magnetic run in fifty ended in another state."}, "notes": ["A learned potential took the relaxation's first steps, and DFT finished it. No distortion of lower symmetry was looked for, except any that an order of spins or orbitals brings, so the crystal may be unstable against one.", "The values with spin–orbit coupling rest on a further run, with no atom moved. All the others leave it out.", "The hull is built from a list of measured and predicted phases of these elements, in the same method. Most of those were relaxed by a learned potential and then loosely by DFT, which in a few left the potential's cell as it was.", "In our tests the cohesive energies of 22 transition metals missed by 0.4 eV per atom on average, and a compound carries its elements' errors in proportion.", "A label such as F1 counts that element's sites, in the structure's order.", "The formation energy is relative to bcc Li, fcc Ag, solid Hg and F₂ molecules.", "Our list of phases has no other structure of this formula, so none was compared.", "r²SCAN puts Cu's and Ag's filled d levels too high, so such a compound's gap is typically 1 to 2 eV too narrow, and can close."], "structure": {"cell": {"a": 5.417, "b": 9.38, "c": 6.03, "beta": 109.15}, "sites": [["Li", "4g", 0, 0.3355, 0], ["Ag", "4h", 0, 0.1607, 0.5], ["Hg", "2a", 0, 0, 0], ["F", "4i", 0.2968, 0, 0.7989], ["F", "8j", 0.2424, 0.1894, 0.1975]], "relaxed_in": "r²SCAN", "before_relaxation": {"source": "a calculated one from the Alexandria database", "space_group": "C2/m", "cell": {"a": 5.575, "b": 9.58, "c": 6.191, "beta": 110.3}, "sites": [["Li", "4g", 0, 0.3353, 0], ["Ag", "4h", 0, 0.1634, 0.5], ["Hg", "2a", 0, 0, 0], ["F", "4i", 0.2891, 0, 0.7997], ["F", "8j", 0.2429, 0.1887, 0.1975]]}}, "values": {"formation_energy_eV_per_atom": -1.947, "energy_above_hull_meV_per_atom": 68, "cohesive_energy_eV_per_atom": 3.28, "band_gap_eV": 1.16, "gap_is_direct": false, "least_direct_gap_eV": 1.21, "density_g_per_cm3": 6.24, "volume_Å3_per_atom": 13.16, "magnetic_order": "none", "formation_energy_with_spin_orbit_eV_per_atom": -1.94, "band_gap_with_spin_orbit_eV": 1.1, "least_direct_gap_with_spin_orbit_eV": 1.17, "dimensions_of_bonding": 3, "is_polar": false, "nearest_neighbours_Å": {"Li–F": 2.0, "Hg–F": 2.3, "Ag–F": 2.36}, "neighbours": {"Li": "6 F (2 at 2.00, 2 at 2.05 and 2 at 2.12 Å) [LiF₆ octahedron, angles 80 to 95°]", "Ag": "6 F (2 at 2.36, 2 at 2.49 and 2 at 2.59 Å) and 3 Ag (1 at 3.01 and 2 at 3.19 Å) [AgF₆ octahedron, angles 73 to 107°]", "Hg": "6 F (4 at 2.30 and 2 at 2.31 Å) [HgF₆ octahedron, angles 79 to 101°]", "F1": "2 Li at 2.05 Å (98° apart), 1 Hg at 2.31 Å and 2 Ag at 2.49 Å", "F2": "2 Li at 2.00 and 2.12 Å, 1 Hg at 2.30 Å and 2 Ag at 2.36 and 2.59 Å"}, "shortest_distances_of_other_pairs_Å": {"Li–Li": 3.09, "Li–Hg": 3.12, "Li–Ag": 3.33, "Ag–Hg": 3.37}, "lowest_mixture_of_other_formulas": [{"formula": "AgF", "space_group": "P6_3/mmc", "share_of_atoms": 0.364, "formation_energy_eV_per_atom": -1.159, "structure_is_from": "our own calculations"}, {"formula": "LiF", "space_group": "Fm-3m", "share_of_atoms": 0.364, "formation_energy_eV_per_atom": -3.171, "structure_is_from": "the Materials Project"}, {"formula": "HgF2", "space_group": "Fm-3m", "share_of_atoms": 0.273, "formation_energy_eV_per_atom": -1.614, "structure_is_from": "the Materials Project"}], "energy_above_that_mixture_meV_per_atom": 68}, "notes_on_the_results": {"notes": ["Through its 6 F, Li shares edges with 3 Li, 4 Ag and 3 Hg, and corners with 4 Ag. Through its 6 F, Ag shares edges with 4 Li, 3 Ag and 2 Hg, and corners with 4 Li and 2 Hg. Through its 6 F, Hg shares edges with 6 Li and 4 Ag, and corners with 4 Ag.", "The AgF in the mixture lies 20 meV per atom below a measured form, which is in space group Fm-3m (COD 9008598).", "No lower state came from starting with parallel or opposed spins.", "The band gap is indirect, from the zone-boundary point k = (0.5, 0.5, −0.5) to Γ. The least direct gap lies at Γ. Here k is in the reciprocal axes of the conventional cell."]}, "run_times": {"relaxation_and_ground_state": ["The learned potential PET-MAD, first guess at the structure, which DFT may not use (11 atoms): 18 s on 4 vCPUs (AMD EPYC).", "r²SCAN single point, 5 runs (11 atoms): from 6 s (45 k-points) to 35 s (294 k-points) on 4 vCPUs (Intel Xeon), summing to 99 s.", "r²SCAN relaxation (11 atoms, 80 k-points, 6 steps): 19 s on 4 vCPUs (Intel Xeon).", "r²SCAN single point with band energies (11 atoms, 63 k-points, bands at 151 k-points): 9 s on 16 vCPUs (Intel Xeon).", "r²SCAN single point with band energies (11 atoms, 63 k-points, bands at 30 k-points): 11 s on 4 vCPUs (Intel Xeon).", "r²SCAN+SOC single point with band energies (11 atoms, 45 k-points, bands at 12 k-points): 8 s on 16 vCPUs (Intel Xeon).", "Together these used 14 vCPU-minutes."]}}